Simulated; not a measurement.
{"formula": "Li3AlH6", "space_group": "P2_1/c", "property": "relaxed structure and formation energy", "method": {"name": "r²SCAN", "program": "dft", "known_error": "On compounds other than oxides and halides in our tests, it missed measured formation enthalpies by 0.06 eV per atom and volumes by 1.6% on average. Its competing phases and elements may have used any of our builds. Put on one zero, their energies agreed within 0.13 meV per atom in nine of ten, but about one magnetic run in fifty ended in another state."}, "notes": ["A learned potential took the relaxation's first steps, and DFT finished it. No distortion of lower symmetry was looked for, except any that an order of spins or orbitals brings, so the crystal may be unstable against one.", "The hull is built from a list of measured and predicted phases of these elements, in the same method. Most of those were relaxed by a learned potential and then loosely by DFT, which in a few left the potential's cell as it was.", "The formation energy leaves out zero-point energy, which matters with so much hydrogen.", "A label such as Li1 counts that element's sites, in the structure's order.", "The formation energy is relative to bcc Li, fcc Al and H₂ molecules.", "The gap in r²SCAN is typically 20 to 30% too narrow, by our tests."], "structure": {"cell": {"a": 4.714, "b": 4.943, "c": 8.404, "beta": 123.34}, "sites": [["Li", "2a", 0, 0, 0], ["Li", "4e", 0.2148, 0.0547, 0.7274], ["Al", "2d", 0.5, 0, 0.5], ["H", "4e", 0.1501, 0.1768, 0.4562], ["H", "4e", 0.2431, 0.7108, 0.414], ["H", "4e", 0.3958, 0.0737, 0.2711]], "relaxed_in": "r²SCAN", "before_relaxation": {"source": "a calculated one from the Open Quantum Materials Database", "space_group": "P2_1/c", "cell": {"a": 4.615, "b": 4.848, "c": 8.16, "beta": 123.57}, "sites": [["Li", "2a", 0, 0, 0], ["Li", "4e", 0.2182, 0.0592, 0.7336], ["Al", "2d", 0.5, 0, 0.5], ["H", "4e", 0.1412, 0.1802, 0.4503], ["H", "4e", 0.244, 0.7039, 0.417], ["H", "4e", 0.3925, 0.0686, 0.2641]]}}, "values": {"formation_energy_eV_per_atom": -0.328, "energy_above_hull_meV_per_atom": 11, "cohesive_energy_eV_per_atom": 2.56, "band_gap_eV": 4.01, "gap_is_direct": false, "least_direct_gap_eV": 4.39, "density_g_per_cm3": 1.09, "volume_Å3_per_atom": 8.18, "magnetic_order": "none", "dimensions_of_bonding": 3, "is_polar": false, "nearest_neighbours_Å": {"Al–H": 1.72, "Li–H": 1.86}, "neighbours": {"Li1": "6 H (2 at 1.86, 2 at 1.96 and 2 at 2.03 Å) [LiH₆ octahedron, angles 82 to 98°]", "Li2": "7 H (6 at 1.93 to 2.21 and 1 at 2.49 Å)", "Al": "6 H (2 at 1.72, 2 at 1.74 and 2 at 1.75 Å) [AlH₆ octahedron]", "H1": "1 Al at 1.72 Å and 4 Li (2 at 1.86 to 1.93, 1 at 2.21 and 1 at 2.49 Å)", "H2": "1 Al at 1.75 Å and 3 Li (1 at 1.96, 1 at 1.99 and 1 at 2.14 Å)", "H3": "1 Al at 1.74 Å and 3 Li (1 at 1.94, 1 at 1.97 and 1 at 2.03 Å)"}, "shortest_distances_of_other_pairs_Å": {"Li–Li": 2.72, "Li–Al": 2.83}, "lowest_mixture_of_other_formulas": [{"formula": "LiAlH4", "space_group": "P2_1/c", "share_of_atoms": 0.6, "formation_energy_eV_per_atom": -0.227, "structure_is_from": "our own calculations"}, {"formula": "LiH", "space_group": "Fm-3m", "share_of_atoms": 0.4, "formation_energy_eV_per_atom": -0.468, "structure_is_from": "the Materials Project"}], "energy_above_that_mixture_meV_per_atom": -5}, "measured": ["Measured on Li3AlH6 (R-3): density 1.02 g/cm³.", "Measured on Li3AlH6 (R-3): formation enthalpy -311 kJ/mol (most negative of the experimental literature values in a review).", "Measured on Li3AlH6 (R-3): volume 8.94 Å³/atom (diffraction)."], "notes_on_the_results": {"notes": ["Through its 6 H, Li1 shares faces with 2 Li, edges with 2 Li, and corners with 4 Li (Li–H–Li 103 to 113°) and 6 Al. Through its 7 H, Li2 shares a face with 1 Li, edges with 4 Li and 3 Al, and corners with 6 Li and 1 Al. Through its 6 H, Al shares edges with 6 Li, and corners with 8 Li.", "The crystal lies 11 meV per atom above another structure of this formula, a measured one (COD 1531168) in space group R-3. That structure has a formation energy of −0.340 eV per atom and 8.7 Å³ per atom, and is listed with 20 atoms in its primitive cell. On its own mesh of k-points, that structure's gap is 4.2 eV in r²SCAN.", "The relaxed crystal is itself among the listed phases, one built by analogy with a form of Na₃AlH₆.", "No moments survive from a start with parallel spins.", "The band gap is indirect, from a point near k = (0.1, 0.08, −0.22) to the zone-boundary point k = (0.5, 0, 0). The least direct gap lies at a point near k = (0.5, 0.14, 0). Here k is in the reciprocal axes of the conventional cell."]}, "run_times": {"relaxation_and_ground_state": ["The learned potential PET-MAD, first guess at the structure, which DFT may not use (20 atoms): 11 s on 4 vCPUs (AMD EPYC).", "r²SCAN single point (20 atoms, 60 k-points, spin-polarised): 9 s on 4 vCPUs (Intel Xeon).", "r²SCAN single point (20 atoms, 240 k-points): 5 s on 16 vCPUs (Intel Xeon).", "r²SCAN relaxation (20 atoms, 60 k-points, 5 steps): 7 s on 16 vCPUs (Intel Xeon).", "r²SCAN single point with band energies, 2 runs (20 atoms, 60 k-points): 4 s (bands at 68 k-points) and 6 s (bands at 138 k-points) on 16 vCPUs.", "Together these used 7.2 vCPU-minutes."]}}